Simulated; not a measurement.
{"formula": "ThPSe", "space_group": "P4/nmm", "property": "Seebeck coefficient against doping and temperature", "of": {"carriers": "holes"}, "method": {"name": "Boltzmann equation at a constant relaxation time, on r²SCAN's bands with spin–orbit coupling", "program": "The DFT code and BoltzTraP2 26.3.1", "known_error": "In our tests on six undoped semimetals at 300 K, it had the wrong sign in four, and missed the measured coefficients by 9 to 177 μV/K. In later tests with the DFT code on ScAs and WSi₂, whose bands overlap by over 1 eV, it had the right signs, and missed their small coefficients by up to 7 μV/K. Our only test on a doped crystal whose bands overlap by over 0.1 eV in r²SCAN was Cu₃SbSe₄, which is really a semiconductor, and there it missed measured coefficients by up to 340 μV/K. Our checks add no k-points between the lines that a note describes, so a value can occasionally be off by several times what they show, above all where many bands cross near an edge, as in a supercell."}, "notes": ["Each mass is that of one parabolic band with as many holes and the same conductivity or Seebeck coefficient. Those are of the holes alone, and count the undoped crystal's own among them.", "While one sign of carrier conducts, the coefficient depends on how the relaxation time changes with energy, and not on its length. The second set of values has scattering in proportion to the density of states, which in doped crystals missed measurements by more, nearly always falling short, and sometimes had the wrong sign. Among undoped semimetals it had the measured sign in CoSi, NbP, NbAs, TaAs and ScAs, but on r²SCAN's bands not in Fe₂VAl.", "The highest power factor is sought among the dopings of 10¹⁷ to 10²¹ per cm³ that give the coefficient the carriers' own sign, and leave the Fermi level within 0.5 eV of the overlap.", "Doping only moves the Fermi level in the static crystal's bands, which is crude at 10²¹ per cm³. Phonon drag and polarons are left out, and whether the crystal can be so doped or so heated isn't calculated.", "The remaining notes are on the crystal's structure and ground state.", "A real form can lie above another if it is made at high pressure or temperature. DFT can also misrank two forms, as r²SCAN puts rutile above anatase, and hcp Co above bcc."], "caution": "Some of these results are doubtful; see the notes after them.", "structure": {"origin_choice": 2, "cell": {"a": 4.094, "c": 8.398}, "sites": [["Th", "2c", 0.25, 0.25, 0.2504], ["P", "2a", 0.75, 0.25, 0], ["Se", "2c", 0.25, 0.25, 0.6311]], "relaxed_in": "r²SCAN", "starting_structure": "a calculated one from the Materials Project"}, "values": {"net_doping_per_cm3": [1e+18, 1e+19, 1e+20, 1e+21], "seebeck_coefficient_microvolt_per_K": {"300 K": [0, 0, 0, 2], "600 K": [1, 1, 1, 3], "900 K": [3, 3, 3, 3]}, "seebeck_coefficient_with_scattering_by_density_of_states_microvolt_per_K": {"300 K": [2, 2, 2, 5], "600 K": [7, 7, 7, 7], "900 K": [13, 13, 13, 12]}, "seebeck_coefficient_by_axis_microvolt_per_K": {"a": {"300 K": [0, 0, 0, 2], "600 K": [1, 1, 1, 3], "900 K": [3, 3, 3, 3]}, "c": {"300 K": [null, null, null, null], "600 K": [null, null, null, null], "900 K": [null, null, null, null]}}, "conductivity_over_relaxation_time_1e18_per_ohm_m_s": {"300 K": [440, 440, 440, 440], "600 K": [440, 440, 440, 440], "900 K": [440, 440, 440, 440]}, "conductivity_over_relaxation_time_by_axis_1e18_per_ohm_m_s": {"a": {"300 K": [650, 650, 650, 650], "600 K": [650, 650, 650, 660], "900 K": [650, 650, 650, 660]}, "c": {"300 K": [null, null, null, null], "600 K": [null, null, null, null], "900 K": [null, null, null, null]}}, "undoped_seebeck_coefficient_microvolt_per_K": {"300 K": 0, "600 K": 1, "900 K": 3}, "undoped_seebeck_coefficient_with_scattering_by_density_of_states_microvolt_per_K": {"300 K": 2, "600 K": 7, "900 K": 13}, "undoped_seebeck_coefficient_by_axis_microvolt_per_K": {"a": {"300 K": 0, "600 K": 1, "900 K": 3}, "c": {"300 K": null, "600 K": null, "900 K": null}}, "undoped_conductivity_over_relaxation_time_1e18_per_ohm_m_s": {"300 K": 440, "600 K": 440, "900 K": 440}, "undoped_conductivity_over_relaxation_time_by_axis_1e18_per_ohm_m_s": {"a": {"300 K": 650, "600 K": 650, "900 K": 650}, "c": {"300 K": null, "600 K": null, "900 K": null}}, "undoped_carriers_of_each_sign_per_cm3": {"300 K": 3.2e+21, "600 K": 3.3e+21, "900 K": 3.3e+21}, "fermi_level_below_the_valence_band_top_eV": {"300 K": [1.4, 1.4, 1.41, 1.51], "600 K": [1.4, 1.4, 1.41, 1.51], "900 K": [1.41, 1.41, 1.42, 1.51]}, "conductivity_mass_in_electron_masses": {"300 K": [0.45, 0.45, 0.45, 0.42], "600 K": [0.45, 0.45, 0.45, 0.43], "900 K": [0.46, 0.46, 0.46, 0.44]}, "seebeck_mass_in_electron_masses": {"300 K": [1.3, 1.3, 1.3, 1.0], "600 K": [1.2, 1.2, 1.2, 0.91], "900 K": [1.0, 1.0, 1.0, 0.82]}, "highest_power_factor_over_relaxation_time_1e10_W_per_m_K2_s": {"300 K": null, "600 K": null, "900 K": null}, "doping_at_that_power_factor_per_cm3": {"300 K": null, "600 K": null, "900 K": null}, "seebeck_coefficient_at_that_power_factor_microvolt_per_K": {"300 K": null, "600 K": null, "900 K": null}, "overlap_of_these_bands_eV": 2.98}, "ground_state": {"method": "r²SCAN", "program": "dft", "energy_above_hull_meV_per_atom": 53, "magnetic_order": "none"}, "notes_on_the_results": {"notes": ["The undoped crystal's own electrons and holes change the coefficient by 10 μV/K or more up to 10²¹ per cm³ at 300 K, up to 10²¹ at 600 K and up to 10²¹ at 900 K, and the second set's often at heavier doping and lower temperature too. Those values hang on the overlap, and on giving electrons and holes the same relaxation time. r²SCAN can close a real gap.", "The bands have an overlap of 2.98 eV, against an overlap of 3.05 eV without spin–orbit coupling. A narrow gap or an overlap can change much with the method, and these results with it. r²SCAN puts empty f bands too low and filled ones too high, so these results would be unreliable if the narrow f bands of Th lay near a band edge, which this calculation doesn't tell.", "Within 0.3 eV of their top, the valence bands have maxima at a point near k = (0.5, 0.5, 0.33) (2 valleys). Here k is in the reciprocal axes of the conventional cell. Valleys with a barrier of under 15 meV between them count as one. Where two bands cross, the interpolation can make the crossing look like a valley.", "The sums count the calculated bands' states within 1.2 eV of the band edges, with BoltzTraP2's limit on the Fermi function's argument (fd._FD_XMAX) set to 60. For the second set, our script finds the mean squared velocity at each energy in bins of 0.005 meV, on up to eight randomly shifted k-meshes.", "BoltzTraP2 interpolated the bands from 1,398 k-points that symmetry leaves distinct, and misses further points in and around the overlap by about 4 meV. The crystal's lattice planes lie up to 8.4 Å apart, so each k-point near a band edge was put on a line of 12 across the zone, at right angles to those planes. As a check, the sums were repeated with lines of half as many, and with a Fourier series that is smoother from one line to the next, and on a coarser mesh of the interpolated bands, each time with other random shifts. That changes the given tables of Seebeck coefficients and conductivities by 5% or less, with a coefficient's size taken as at least 86 μV/K and at most 500. Any that it changes by over 5%, or doesn't give, is null, as is an axis's coefficient wherever its conductivity is. So is any mass or power factor that rests on one, or itself changes by over 10%, or whose best doping isn't settled.", "If the real crystal has a gap, even HSE06 may leave it too narrow or closed, since the structure was relaxed without one, which can move the bonds that set it.", "The undoped values hang on the overlap, and the coefficient above all on the assumption that electrons and holes have the same relaxation time.", "The values without an axis are for grains of all orientations side by side. It can conduct under 5% as well along c as it does at best, so the coefficient there is of little use, and a few carriers of the other sign can set it.", "The remaining notes are on the crystal's structure and ground state.", "The crystal lies 53 meV per atom above another structure of this formula, one from our own calculations in space group P2_1/c."]}, "run_times": {"this_property": ["r²SCAN+SOC single point with band energies, 4 runs (6 atoms, 384 k-points): from 9 s (bands at 40 k-points) to 30 s (bands at 260 k-points) on 16 vCPUs, summing to 75 s.", "r²SCAN+SOC single point with band energies, 3 runs (6 atoms, 384 k-points, bands at 220 k-points): 2.6 to 4.2 min each on 4 vCPUs (Intel Xeon), summing to 10 min.", "BoltzTraP2, band interpolation and Boltzmann transport, 4 runs (6 atoms, 14 bands): from 49 s to 2.0 min (both of those: 1,398 irreducible k-points) on 4 vCPUs (Intel Xeon), summing to 5.8 min.", "BoltzTraP2, band interpolation and search for valleys (6 atoms, 14 bands, 744 irreducible k-points): 21 s on 4 vCPUs (AMD EPYC).", "Together these used 85 vCPU-minutes."]}}